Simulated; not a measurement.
{"formula": "Ga3AlO6", "space_group": "P-1", "property": "Seebeck coefficient against doping and temperature", "of": {"carriers": "holes"}, "method": {"name": "Boltzmann equation at a constant relaxation time, on HSE06's bands with spin–orbit coupling, as our own script fitted them to its levels and r²SCAN's", "program": "The DFT code and BoltzTraP2 26.3.1"}, "notes": ["BoltzTraP2 interpolated the bands from 378 k-points that symmetry leaves distinct, and misses further points near the edges by about 2 meV.", "Each mass is that of one parabolic band with as many holes and the same conductivity or Seebeck coefficient.", "The values without an axis are for grains of all orientations side by side. In so low a symmetry the axes are the conductivity's principal ones, which are found anew at each doping and temperature.", "While one sign of carrier conducts, the coefficient depends on how the relaxation time changes with energy, and not on its length. The second set of values has scattering in proportion to the density of states, which in doped crystals missed measurements by more, nearly always falling short, and sometimes had the wrong sign.", "Doping only moves the Fermi level in the static crystal's bands, which is crude at 10²¹ per cm³. Phonon drag and polarons are left out, and whether the crystal can be so doped or so heated isn't calculated.", "The remaining notes are on the crystal's structure and ground state.", "The gap in r²SCAN is typically 20 to 30% too narrow, by our tests."], "caution": "Some of these results are doubtful; see the notes after them.", "structure": {"cell": {"a": 6.001, "b": 6.244, "c": 6.498, "alpha": 71.31, "beta": 62.51, "gamma": 76.06}, "sites": [["Ga", "2i", 0.0764, 0.3186, 0.1892], ["Ga", "2i", 0.1054, 0.1787, 0.7049], ["Ga", "2i", 0.401, 0.8149, 0.2957], ["Al", "2i", 0.4206, 0.6808, 0.8207], ["O", "2i", 0.0618, 0.6551, 0.0613], ["O", "2i", 0.1294, 0.9929, 0.248], ["O", "2i", 0.2335, 0.3286, 0.3884], ["O", "2i", 0.2851, 0.6709, 0.6145], ["O", "2i", 0.3706, 0.998, 0.7633], ["O", "2i", 0.4497, 0.352, 0.9365]], "relaxed_in": "r²SCAN", "starting_structure": "an ordered model of a disordered alloy, made by putting other elements into a structure from the Materials Project or the Crystallography Open Database and relaxing it with the learned potential PET-OMat"}, "values": {"net_doping_per_cm3": [1e+18, 1e+19, 1e+20, 1e+21], "seebeck_coefficient_microvolt_per_K": {"300 K": [738, 539, 342, 150], "600 K": [794, 596, 397, 198], "900 K": [823, 624, 426, 227]}, "seebeck_coefficient_with_scattering_by_density_of_states_microvolt_per_K": {"300 K": [685, 487, 290, 105], "600 K": [761, 563, 365, 173], "900 K": [804, 606, 408, 213]}, "seebeck_coefficient_by_axis_microvolt_per_K": {"best conducting": {"300 K": [756, 558, 360, 163], "600 K": [804, 605, 406, 206], "900 K": [826, 628, 429, 228]}, "second": {"300 K": [718, 520, 323, 134], "600 K": [780, 582, 383, 186], "900 K": [812, 613, 415, 217]}, "third": {"300 K": [718, 520, 322, 130], "600 K": [784, 586, 388, 192], "900 K": [830, 632, 434, 239]}}, "conductivity_over_relaxation_time_1e18_per_ohm_m_s": {"300 K": [0.0084, 0.084, 0.85, 8.6], "600 K": [0.0072, 0.072, 0.71, 6.7], "900 K": [0.0058, 0.058, 0.58, 5.5]}, "conductivity_over_relaxation_time_by_axis_1e18_per_ohm_m_s": {"best conducting": {"300 K": [0.013, 0.13, 1.3, 14], "600 K": [0.012, 0.12, 1.2, 12], "900 K": [0.01, 0.1, 1.0, 9.7]}, "second": {"300 K": [0.0082, 0.082, 0.81, 7.5], "600 K": [0.0061, 0.061, 0.6, 5.5], "900 K": [0.0046, 0.046, 0.46, 4.3]}, "third": {"300 K": [0.0044, 0.044, 0.44, 4.1], "600 K": [0.0033, 0.033, 0.32, 3.0], "900 K": [0.0026, 0.026, 0.26, 2.5]}}, "fermi_level_below_the_valence_band_top_eV": {"300 K": [-0.16, -0.1, -0.04, 0.04], "600 K": [-0.37, -0.25, -0.13, 0.0], "900 K": [-0.6, -0.42, -0.24, -0.05]}, "conductivity_mass_in_electron_masses": {"300 K": [3.3, 3.3, 3.3, 3.3], "600 K": [3.9, 3.9, 4.0, 4.2], "900 K": [4.9, 4.9, 4.9, 5.2]}, "seebeck_mass_in_electron_masses": {"300 K": [6.6, 6.6, 6.6, 6.1], "600 K": [5.1, 5.1, 5.1, 4.7], "900 K": [4.3, 4.3, 4.2, 4.0]}, "highest_power_factor_over_relaxation_time_1e10_W_per_m_K2_s": {"300 K": 20, "600 K": 27, "900 K": 28}, "doping_at_that_power_factor_per_cm3": {"300 K": 9e+20, "600 K": 1e+21, "900 K": 1e+21}, "seebeck_coefficient_at_that_power_factor_microvolt_per_K": {"300 K": 162, "600 K": 198, "900 K": 227}, "gap_of_these_bands_eV": 4.63}, "ground_state": {"method": "r²SCAN", "program": "dft", "energy_above_hull_meV_per_atom": 3, "magnetic_order": "none"}, "notes_on_the_results": {"notes": ["The bands are r²SCAN's, corrected by a fit to HSE06's own levels at 44 k-points. Near the edges the fit misses a point that is left out of it by about 5 meV, on average.", "The bands have a gap of 4.63 eV, against a gap of 3.48 eV in r²SCAN with spin–orbit coupling.", "Within 0.3 eV of their top, the valence bands have maxima at the zone-boundary point k = (0, 0.5, 0.5) (one valley), at Γ (one valley, 0.03 eV lower) and at a point near k = (0.6, 0.32, 0.31) (2 valleys, 0.17 eV lower). Here k is in the reciprocal axes of the conventional cell. Valleys with a barrier of under 15 meV between them count as one.", "The highest power factor is sought among the dopings of 10¹⁷ to 10²¹ per cm³ that give the coefficient the carriers' own sign, and leave the Fermi level within 0.5 eV of the gap. At 600 and 900 K it is still rising at one of those limits."], "on_the_method": {"known_error": "In our only tests with gaps over 1 eV in r²SCAN, on three oxides and TiCoSb, whose gaps reach 2.2 eV, it fell short of all 14 measured coefficients, typically by a third."}}, "run_times": {"this_property": ["r²SCAN+SOC single point with band energies, 8 runs (20 atoms, 48 k-points): from 16 s (bands at 14 k-points) to 32 s (bands at 76 k-points) on 16 vCPUs (AMD EPYC), summing to 3.4 min.", "Gaussian-process model of a hybrid's correction to the bands, 3 runs: 2 to 3 s each on 4 vCPUs (AMD EPYC), summing to 8 s.", "HSE06+SOC single point with band energies, 3 runs (20 atoms, 3×3×3 k-mesh, light settings): from 2.0 min (bands at 9 k-points) to 2.6 min (bands at 12 k-points) on 16 vCPUs (AMD EPYC), summing to 6.6 min.", "BoltzTraP2, band interpolation and Boltzmann transport (20 atoms, 10 bands, 378 irreducible k-points): 10 s on 4 vCPUs (AMD EPYC).", "BoltzTraP2, band interpolation and search for valleys (20 atoms, 10 bands, 378 irreducible k-points): 5 s on 4 vCPUs (AMD EPYC).", "Together these used 2.7 vCPU-hours."]}}